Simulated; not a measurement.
{"formula": "GdVO3", "space_group": "Pnma", "property": "thermal expansion", "method": {"name": "the quasi-harmonic approximation to first order (Grüneisen's relation), by finite displacements in r²SCAN+U", "program": "The DFT code for the forces and stresses, with our own scripts for the phonons and their sums", "known_error": "In our test of r²SCAN on 31 insulators without moments, mostly simple and all bonded in three dimensions, the mean coefficient near 300 K was typically 9% from the measured one, and nine in ten were within 20%, while the seven whose axes were compared, all uniaxial, were typically 1 × 10⁻⁶/K off along an axis and 4 at worst, which a crystal that expands more may exceed."}, "notes": ["The phonons are frozen waves at 4 special wavevectors, in supercells of up to 40 atoms, with the crystal pulled and pushed by up to 0.8%.", "The modes and the stiffness are kept as at 0 K, so above 300 K a real crystal's coefficient usually rises further than these do.", "The full quasi-harmonic approximation, which lets the crystal soften as it swells and here, as a simplification, takes each frequency as a straight line in the strain, tends to overshoot in insulators.", "The listed modes are at the volume of 0 K, and their Grüneisen parameters are for pressure from all sides. A single mode's is less sure than a group's, above all at a low frequency.", "Left out are defects, melting and other changes of phase, and any anharmonicity beyond the modes' shift with strain.", "The spins are held in their order of 0 K at every temperature, so the change of volume as that order is lost, as in Invar, is left out too, as is their heat capacity.", "Heat's excitation of an ion's low-lying d or f levels isn't calculated, so where such levels are unequally filled the axes can be far off.", "A mean coefficient is over the directions, and at one temperature unless a range is named. The bulk moduli are Reuss's bound. Those at 0 and 300 K are the static lattice's at those temperatures' volumes, so they have only the softening that comes from swelling. The modes are grouped by frequency, and their Grüneisen parameters are weighted by heat capacity. Those, the thermal pressures and any compliances are at the volume of 0 K with zero-point motion, and the mean coefficient is the thermal pressure over three times the modulus there.", "Wavevectors q are in the reciprocal axes of the conventional cell.", "The remaining notes are on the crystal's structure and ground state.", "In our tests on oxides, the gap in r²SCAN with a U missed measured ones by 0.5 eV on average, and was about as often too wide as too narrow.", "r²SCAN+U can choose the wrong magnetic order, or give one to a crystal that really has none."], "structure": {"cell": {"a": 5.701, "b": 7.59, "c": 5.331}, "sites": [["Gd", "4c", 0.0675, 0.25, 0.4822], ["V", "4a", 0, 0, 0], ["O", "4c", 0.4626, 0.25, 0.6054], ["O", "8d", 0.1918, 0.5531, 0.6988]], "relaxed_in": "r²SCAN+U (U = 1 eV on V)", "starting_structure": "a calculated one from the Materials Project"}, "values": {"mean_linear_expansion_at_300_K_1e-6_per_K": 7.1, "expansion_by_axis_at_300_K_1e-6_per_K": {"a": 1.0, "b": 9.4, "c": 10.9}, "thermal_pressure_by_axis_at_300_K_MPa_per_K": {"a": 3.2, "b": 4.5, "c": 4.4}, "compliances_at_0_K_per_TPa": {"S11": 5.24, "S22": 3.97, "S33": 5.23, "S12": -1.23, "S13": -2.31, "S23": -1.04}, "mean_linear_expansion_by_temperature_1e-6_per_K": {"100 K": 2.8, "200 K": 5.6, "300 K": 7.1, "400 K": 7.8, "500 K": 8.2, "700 K": 8.6, "1000 K": 8.8, "1300 K": 8.9}, "mean_linear_expansion_from_300_to_1000_K_1e-6_per_K": 8.4, "fully_quasi_harmonic_expansion_at_300_K_1e-6_per_K": 7.3, "mean_gruneisen_parameter_at_300_K": 1.44, "mean_frequency_by_third_of_the_modes_cm-1": {"lowest": 154, "middle": 339, "highest": 530}, "gruneisen_parameter_by_third_of_the_modes": {"lowest": 1.5, "middle": 1.2, "highest": 1.6}, "part_of_mean_expansion_by_third_of_the_modes_1e-6_per_K": {"lowest": 3.0, "middle": 2.1, "highest": 2.0}, "thermal_pressure_at_300_K_MPa_per_K": 4.0, "zero_point_swelling_percent_of_volume": 0.66, "volume_at_300_K_Å3_per_atom": 11.65, "density_at_300_K_g_per_cm3": 7.3, "static_bulk_modulus_GPa": 194, "bulk_modulus_at_0_K_GPa": 190, "bulk_modulus_at_300_K_GPa": 187, "heat_capacity_at_constant_pressure_at_300_K_J_per_K_mol_atoms": 19.8, "specific_heat_at_300_K_J_per_g_K": 0.386, "calculated_wavevectors": [{"at": "q = (0, 1/2, 0)", "percent_of_zone": 25.0, "modes_as_cm-1_and_gruneisen_parameter": [[69, 1.0], [69, 1.0], [76, 0.7], [76, 0.7], [104, 2.5], [104, 2.5], [109, 2.1], [109, 2.1], [130, 1.5], [130, 1.5], [140, 1.5], [140, 1.5], [180, 1.97], [180, 1.97], [192, 1.51], [192, 1.51], [234, 1.56], [234, 1.56], [260, 1.77], [260, 1.77], [275, 1.43], [275, 1.43], [283, 1.37], [283, 1.37], [312, 1.13], [312, 1.13], [319, 0.85], [319, 0.85], [337, 0.94], [337, 0.94], [343, 0.98], [343, 0.98], [372, 1.43], [372, 1.43], [376, 1.58], [376, 1.58], [395, 1.4], [395, 1.4], [418, 1.27], [418, 1.27], [450, 1.42], [450, 1.42], [462, 1.1], [462, 1.1], [497, 2.12], [497, 2.12], [505, 1.46], [505, 1.46], [511, 1.26], [511, 1.26], [517, 2.1], [517, 2.1], [521, 1.49], [521, 1.49], [530, 1.5], [530, 1.5], [643, 1.34], [643, 1.34], [662, 1.57], [662, 1.57]]}, {"at": "q = (1/2, 1/2, 0)", "percent_of_zone": 25.0, "modes_as_cm-1_and_gruneisen_parameter": [[85, 2.1], [85, 2.1], [85, 2.1], [85, 2.1], [99, 1.4], [99, 1.4], [99, 1.4], [99, 1.4], [132, 1.2], [132, 1.2], [132, 1.2], [132, 1.2], [219, 1.99], [219, 1.99], [219, 1.99], [219, 1.99], [243, 1.68], [243, 1.68], [243, 1.68], [243, 1.68], [266, 1.54], [266, 1.54], [266, 1.54], [266, 1.54], [299, 0.89], [299, 0.89], [299, 0.89], [299, 0.89], [342, 0.93], [342, 0.93], [342, 0.93], [342, 0.93], [373, 1.2], [373, 1.2], [373, 1.2], [373, 1.2], [416, 1.16], [416, 1.16], [416, 1.16], [416, 1.16], [440, 1.32], [440, 1.32], [440, 1.32], [440, 1.32], [506, 2.07], [506, 2.07], [506, 2.07], [506, 2.07], [517, 1.71], [517, 1.71], [517, 1.71], [517, 1.71], [535, 1.28], [535, 1.28], [535, 1.28], [535, 1.28], [647, 1.45], [647, 1.45], [647, 1.45], [647, 1.45]]}, {"at": "q = (0, 1/2, 1/2)", "percent_of_zone": 25.0, "modes_as_cm-1_and_gruneisen_parameter": [[90, 1.1], [90, 1.1], [96, 1.5], [96, 1.5], [99, 0.9], [99, 0.9], [106, 2.0], [106, 2.0], [113, 1.6], [113, 1.6], [121, 1.4], [121, 1.4], [211, 1.97], [211, 1.97], [223, 2.07], [223, 2.07], [242, 1.51], [242, 1.51], [246, 1.58], [246, 1.58], [256, 1.72], [256, 1.72], [263, 1.48], [263, 1.48], [284, 0.98], [284, 0.98], [318, 0.68], [318, 0.68], [342, 0.71], [342, 0.71], [349, 1.32], [349, 1.32], [372, 1.28], [372, 1.28], [373, 1.6], [373, 1.6], [395, 1.13], [395, 1.13], [409, 1.26], [409, 1.26], [449, 1.24], [449, 1.24], [450, 1.13], [450, 1.13], [489, 2.17], [489, 2.17], [503, 1.77], [503, 1.77], [514, 2.22], [514, 2.22], [524, 1.83], [524, 1.83], [534, 1.42], [534, 1.42], [553, 1.1], [553, 1.1], [647, 1.36], [647, 1.36], [655, 1.35], [655, 1.35]]}, {"at": "q = (1/2, 1/2, 1/2)", "percent_of_zone": 25.0, "modes_as_cm-1_and_gruneisen_parameter": [[88, 1.4], [88, 1.4], [88, 1.4], [88, 1.4], [98, 1.6], [98, 1.6], [98, 1.6], [98, 1.6], [130, 0.8], [130, 0.8], [130, 0.8], [130, 0.8], [223, 0.94], [223, 0.94], [223, 0.94], [223, 0.94], [240, 1.46], [240, 1.46], [240, 1.46], [240, 1.46], [251, 1.78], [251, 1.78], [251, 1.78], [251, 1.78], [292, 1.47], [292, 1.47], [292, 1.47], [292, 1.47], [348, 1.12], [348, 1.12], [348, 1.12], [348, 1.12], [388, 1.28], [388, 1.28], [388, 1.28], [388, 1.28], [401, 1.33], [401, 1.33], [401, 1.33], [401, 1.33], [436, 1.49], [436, 1.49], [436, 1.49], [436, 1.49], [499, 2.17], [499, 2.17], [499, 2.17], [499, 2.17], [524, 1.87], [524, 1.87], [524, 1.87], [524, 1.87], [542, 0.94], [542, 0.94], [542, 0.94], [542, 0.94], [640, 1.41], [640, 1.41], [640, 1.41], [640, 1.41]]}]}, "measured": ["Measured: density 7.41 g/cm³ (perovskite, from unit-cell volume).", "Measured: heat capacity 98.4 J/(mol K) (298 K)."], "ground_state": {"method": "r²SCAN+U", "program": "dft", "energy_above_hull_meV_per_atom": 0, "magnetic_order": "ferrimagnetic"}, "notes_on_the_results": {"notes": ["As a check, a set that samples the zone more coarsely (one special wavevector, in a supercell of 40 atoms) gives a mean coefficient of 7.1 × 10⁻⁶/K and a mean Grüneisen parameter of 1.44, both at 300 K. Along an axis the two sets' coefficients differ by up to 1.0 × 10⁻⁶/K. Both sets were chosen by the learned potential PET-OMat, which gives 8.4 × 10⁻⁶/K for the mean coefficient at 300 K, on a structure that the potential relaxed and DFT didn't.", "In the coarser set of wavevectors, the Grüneisen parameters of the groups of modes differ by up to 0.05, and their mean frequencies by up to 1%.", "No mode at these wavevectors has a negative Grüneisen parameter.", "In DFT the crystal has no imaginary mode at the wavevectors that were calculated for these numbers, near the volume that zero-point motion gives it. It is stable throughout the zone in the learned potential PET-OMat, on a structure that the potential relaxed and DFT didn't.", "A separate calculation of its harmonic spectrum, by frozen waves, found no imaginary mode at its own wavevectors."]}, "run_times": {"this_property": ["The learned potential PET-OMat, relaxation, and quasi-harmonic phonons in supercells (20-atom unit cell): 4.5 min on 4 vCPUs (AMD EPYC).", "r²SCAN+U single point, 276 runs (spin-polarised): from 33 s (20 atoms, 240 k-points) to 16 min (40 atoms, 120 k-points) on 16 vCPUs (Intel Xeon), summing to 34 h.", "Together these used 551 vCPU-hours."]}}